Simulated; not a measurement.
{"material": "amorphous SiO₂/largely crystalline HfO₂ with an oxide layer of 50% Ta and 50% V", "family": "dipole layers between amorphous silica and largely crystalline hafnia", "design": {"dopant": "Ta", "codopant": "V", "share": 50}, "added_cations_1e14_per_cm2": {"Ta": 3.63, "V": 3.63}, "method": "Learned potentials made this structure. NEP89 quenched the two films, and PET-MAD relaxed them, and then, with every mass set to 25 u, melted the middle of the stack at 5000 K, held it at 3200 K for 4.5 ps, cooled it to 1400 K in 9 ps and then to 100 K, and relaxed it. r²SCAN at 500 eV (PAW, Γ point, dipole correction) then relaxed it for up to 12 steps, towards 0.12 eV/Å. Atoms tagged 0 stayed where the potentials put them, and those tagged 2 moved as one body. The undoped stacks' and crystalline oxides' values were calculated beforehand in the DFT code, with the same PAW files. A threshold shift is the vacuum step of a blank, which is the same stack with a layer of HfO₂, less this stack's.", "check_against_measurements": "This method missed its check: for six elements, differences between mean shifts were 0.32 V off, where 0.25 was allowed and predicting no change gives 0.44. That supports a large change's direction, and not its size. The other quantities are unchecked. No measured shift was compared for V.", "limits": "There is no silicon channel, gate metal or fixed charge, and the layer was put at the interface by hand. The potentials have no explicit long-range electrostatics. PET-MAD's energies favour large dipoles more than r²SCAN's do, so it probably exaggerates differences between layers. The slab's free faces can set its gap. The melt's height is fixed by an assumed volume for each oxide, which the added thickness mostly repeats.", "note": "This is one small glass. Its step scatters from glass to glass by 0.6 to 1.2 V, depending on the layer, so only the mean of many is a prediction. A state's shares are as the DFT code divides it among the atoms, and another division would give other shares.", "zero_of_the_shifts": "The blank only adds HfO₂ to HfO₂, which should shift nothing, yet its vacuum step lies 0.26 ± 0.05 V from that of the stack with no layer, for an unknown cause. So the zero of these shifts is unsure by about that much, and those from the blank were mostly more negative than the measured ones.", "threshold_shift_of_all_cells_V": {"mean": -0.324, "standard_error": 0.056, "cells": 124, "mean_from_the_stack_with_no_layer": -0.07}, "r2SCAN": {"vacuum_step_hafnia_less_silica_eV": -0.929, "slab_gap_eV": 1.767, "highest_filled_state_shares": {"Si": 0.0, "O": 0.95, "Hf": 0.05, "Ta": 0.0, "V": 0.0}, "lowest_empty_state_shares": {"Si": 0.0, "O": 0.27, "Hf": 0.0, "Ta": 0.03, "V": 0.7}, "threshold_shift_V": -1.093, "largest_force_left_eV_per_angstrom": 0.118, "dopants": {"Ta": {"effective_coordination_number": 4.52, "oxygen_bond_angstrom": 1.909, "share_of_its_oxygens_on_Si": 0.42, "share_of_its_oxygens_on_Hf": 0.42}, "V": {"effective_coordination_number": 3.89, "oxygen_bond_angstrom": 1.716, "share_of_its_oxygens_on_Si": 0.07, "share_of_its_oxygens_on_Hf": 0.67}}, "Si_O_Si_bridges": 41, "oxygens_on_one_Si": 14, "O_O_bonds": 0}, "structure_from_the_learned_potentials": {"cell_angstrom": [10.5, 10.5, 30.0], "elements": "Si O Si O Si O Si Si O O O Si O Si O O O Si O O O O Si O Si O O O O Si O O O O O O Si Si Si Si Si O O O O O Si O O O O O O O O O Si O O O Si Si O O O Si O Si O O Si Si O O Hf Hf O O Hf O Hf O O O O Hf Hf O Hf O Hf O O Hf O O O O O Hf O Hf O O O O Hf O O O O Hf O O Hf O O Hf Hf O O Hf O Hf Hf O Hf O O O Hf O O O Hf O O O O O O Hf Hf O O Ta O V O V O O O O O Ta O Ta O O O O O O O Ta V V O O O O", "tags": "0101000011111101111111011001100100101110100001111000001000010100110100101212211221211221122211122111212111112212111122111222121212212212221212221111111111111111111111111111", "positions_angstrom": [[3.743, 9.258, 7.321], [5.67, 3.507, 10.725], [0.996, 9.025, 6.479], [4.41, 1.265, 11.145], [5.669, 6.847, 7.487], [3.729, 0.395, 7.534], [1.188, 6.043, 6.16], [9.689, 3.949, 5.928], [6.048, 9.461, 17.218], [2.454, 7.218, 12.679], [8.333, 3.067, 9.873], [8.709, 1.573, 9.33], [1.46, 7.459, 10.27], [1.519, 3.66, 10.715], [6.398, 7.084, 8.912], [0.369, 6.733, 14.552], [4.446, 1.241, 13.841], [7.26, 3.767, 10.883], [0.379, 4.352, 9.784], [7.772, 8.036, 10.714], [8.427, 5.768, 13.655], [0.894, 2.233, 11.241], [3.985, 4.706, 6.281], [6.069, 9.98, 12.09], [2.873, 3.613, 17.24], [5.349, 4.508, 5.355], [6.988, 3.467, 7.189], [9.337, 0.714, 10.556], [3.8, 8.066, 17.713], [10.188, 5.199, 8.594], [9.614, 4.097, 7.556], [8.351, 9.105, 12.945], [8.946, 6.193, 8.878], [3.477, 3.138, 6.52], [9.41, 1.818, 14.16], [4.702, 2.614, 8.601], [4.666, 0.317, 12.45], [10.047, 5.821, 13.555], [4.441, 2.608, 10.196], [4.295, 1.884, 7.217], [3.404, 1.476, 15.127], [2.595, 9.152, 6.171], [4.532, 5.652, 7.531], [8.241, 4.316, 5.223], [0.747, 9.041, 8.09], [2.957, 3.233, 10.157], [1.477, 6.511, 11.6], [6.289, 7.367, 12.704], [10.428, 6.351, 12.07], [8.18, 1.117, 6.185], [0.695, 7.567, 5.813], [9.844, 1.242, 8.194], [0.072, 10.287, 5.991], [0.232, 5.026, 5.342], [1.405, 10.175, 10.281], [2.716, 5.594, 5.756], [6.854, 4.629, 6.038], [5.634, 1.477, 6.404], [7.288, 1.22, 8.596], [3.558, 9.641, 12.664], [9.772, 1.103, 6.543], [7.079, 8.66, 12.058], [5.046, 8.304, 6.984], [3.22, 8.6, 8.714], [7.42, 5.377, 10.772], [7.673, 6.664, 9.821], [6.85, 6.189, 6.547], [1.714, 8.822, 9.389], [0.929, 5.877, 7.771], [10.278, 2.436, 5.744], [0.392, 0.666, 11.117], [7.044, 1.832, 7.099], [1.088, 8.086, 17.472], [3.081, 3.136, 22.764], [8.203, 3.782, 14.07], [1.832, 6.628, 24.351], [5.935, 4.883, 24.774], [7.585, 10.362, 15.085], [10.32, 7.798, 16.08], [0.685, 4.879, 24.777], [1.832, 3.13, 24.35], [3.983, 4.716, 21.022], [8.33, 3.13, 22.765], [3.288, 0.189, 16.103], [4.831, 2.855, 19.201], [9.744, 8.378, 23.246], [7.082, 3.131, 24.351], [4.336, 1.265, 21.095], [8.39, 3.28, 20.727], [0.688, 8.379, 24.771], [4.494, 8.382, 23.246], [5.609, 10.132, 22.961], [8.555, 8.442, 17.065], [3.213, 2.882, 20.494], [9.223, 2.939, 18.807], [0.687, 1.381, 24.774], [8.329, 6.634, 22.764], [9.691, 1.478, 21.078], [0.323, 1.654, 16.913], [3.088, 6.674, 20.715], [3.128, 4.884, 24.723], [8.55, 10.224, 20.595], [0.358, 6.627, 22.961], [6.519, 6.76, 18.11], [4.266, 8.528, 21.044], [1.529, 5.729, 20.01], [2.785, 10.016, 20.597], [3.822, 4.803, 17.713], [0.36, 3.131, 22.96], [3.079, 10.13, 22.763], [6.959, 4.228, 17.601], [9.745, 4.879, 23.248], [9.547, 8.491, 21.161], [10.293, 4.219, 13.955], [5.746, 1.063, 19.415], [6.368, 4.665, 14.45], [8.379, 1.384, 24.722], [1.831, 10.129, 24.348], [5.364, 8.392, 19.027], [9.592, 10.471, 18.97], [1.713, 8.248, 20.647], [9.745, 1.381, 23.247], [5.937, 1.381, 24.776], [7.081, 6.632, 24.35], [5.463, 4.863, 18.96], [3.129, 8.381, 24.721], [10.417, 6.708, 20.563], [3.129, 1.382, 24.716], [7.224, 1.517, 20.623], [8.376, 4.882, 24.719], [4.494, 4.882, 23.247], [0.201, 0.014, 12.583], [8.38, 8.381, 24.723], [8.329, 10.132, 22.765], [0.421, 1.379, 19.044], [5.608, 3.131, 22.962], [3.08, 6.631, 22.764], [5.938, 8.384, 24.773], [4.772, 6.596, 19.675], [0.356, 10.13, 22.961], [1.782, 1.365, 20.649], [4.497, 1.381, 23.245], [7.083, 10.131, 24.352], [5.608, 6.633, 22.959], [1.879, 1.857, 14.569], [0.422, 2.716, 15.441], [9.162, 6.049, 16.56], [7.992, 2.935, 17.531], [6.917, 7.322, 15.404], [6.213, 6.344, 14.178], [10.278, 9.613, 15.202], [6.776, 9.61, 19.81], [9.675, 4.879, 21.158], [5.142, 9.108, 14.729], [2.214, 2.884, 18.597], [2.562, 9.285, 17.214], [6.998, 1.593, 17.762], [9.322, 10.436, 13.909], [1.533, 3.988, 16.307], [9.117, 6.722, 19.092], [2.346, 8.49, 15.268], [7.659, 3.171, 12.329], [4.528, 6.571, 14.417], [1.965, 4.95, 11.62], [6.892, 4.388, 20.276], [3.505, 8.178, 13.911], [8.205, 6.89, 17.673], [6.557, 9.144, 15.691], [4.24, 10.189, 19.061], [1.786, 10.333, 18.632], [8.81, 3.217, 16.01], [3.756, 2.679, 16.176]]}, "structure_after_r2SCAN": {"cell_angstrom": [10.5, 10.5, 30.0], "elements": "Si O Si O Si O Si Si O O O Si O Si O O O Si O O O O Si O Si O O O O Si O O O O O O Si Si Si Si Si O O O O O Si O O O O O O O O O Si O O O Si Si O O O Si O Si O O Si Si O O Hf Hf O O Hf O Hf O O O O Hf Hf O Hf O Hf O O Hf O O O O O Hf O Hf O O O O Hf O O O O Hf O O Hf O O Hf Hf O O Hf O Hf Hf O Hf O O O Hf O O O Hf O O O O O O Hf Hf O O Ta O V O V O O O O O Ta O Ta O O O O O O O Ta V V O O O O", "tags": "0101000011111101111111011001100100101110100001111000001000010100110100101212211221211221122211122111212111112212111122111222121212212212221212221111111111111111111111111111", "positions_angstrom": [[3.743, 9.258, 7.321], [5.726, 3.534, 10.714], [0.996, 9.025, 6.479], [4.42, 1.327, 11.137], [5.669, 6.847, 7.487], [3.729, 0.395, 7.534], [1.188, 6.043, 6.16], [9.689, 3.949, 5.928], [6.234, 9.812, 17.2], [2.542, 7.318, 12.718], [8.342, 3.1, 9.865], [8.713, 1.601, 9.328], [1.517, 7.533, 10.291], [1.569, 3.755, 10.721], [6.398, 7.084, 8.912], [0.396, 7.004, 14.504], [4.567, 1.428, 13.816], [7.303, 3.829, 10.893], [0.402, 4.398, 9.794], [7.796, 8.116, 10.682], [8.47, 5.946, 13.668], [0.967, 2.307, 11.194], [3.985, 4.706, 6.281], [6.136, 10.098, 12.082], [3.133, 3.975, 17.173], [5.349, 4.508, 5.355], [6.988, 3.467, 7.189], [9.376, 0.784, 10.566], [3.921, 8.589, 17.932], [10.188, 5.199, 8.594], [9.614, 4.097, 7.556], [8.47, 9.292, 12.881], [8.946, 6.193, 8.878], [3.477, 3.138, 6.52], [9.522, 2.041, 14.175], [4.702, 2.614, 8.601], [4.742, 0.437, 12.469], [10.083, 6.047, 13.554], [4.473, 2.668, 10.196], [4.295, 1.884, 7.217], [3.523, 1.745, 15.082], [2.595, 9.152, 6.171], [4.532, 5.652, 7.531], [8.241, 4.316, 5.223], [0.747, 9.041, 8.09], [3.028, 3.369, 10.182], [1.546, 6.622, 11.636], [6.405, 7.528, 12.746], [10.48, 6.519, 12.061], [8.18, 1.117, 6.185], [0.695, 7.567, 5.813], [9.844, 1.242, 8.194], [0.072, 10.287, 5.991], [0.232, 5.026, 5.342], [1.43, 10.242, 10.247], [2.716, 5.594, 5.756], [6.854, 4.629, 6.038], [5.634, 1.477, 6.404], [7.288, 1.22, 8.596], [3.632, 9.775, 12.748], [9.772, 1.103, 6.543], [7.183, 8.797, 12.048], [5.046, 8.304, 6.984], [3.22, 8.6, 8.714], [7.442, 5.442, 10.79], [7.689, 6.717, 9.824], [6.85, 6.189, 6.547], [1.728, 8.87, 9.387], [0.929, 5.877, 7.771], [10.278, 2.436, 5.744], [0.448, 0.753, 11.093], [7.044, 1.832, 7.099], [1.156, 8.482, 17.604], [3.398, 3.681, 22.804], [8.301, 3.94, 14.081], [2.15, 7.173, 24.391], [6.253, 5.427, 24.814], [7.63, 10.584, 14.972], [10.544, 8.092, 16.072], [1.003, 5.424, 24.817], [2.15, 3.675, 24.391], [4.242, 5.237, 21.046], [8.648, 3.674, 22.805], [3.294, 0.44, 16.008], [5.085, 3.363, 19.22], [10.062, 8.923, 23.286], [7.4, 3.675, 24.391], [4.649, 1.84, 21.164], [8.7, 3.813, 20.76], [1.005, 8.924, 24.811], [4.812, 8.927, 23.286], [5.927, 10.677, 23.001], [8.758, 8.776, 16.987], [3.496, 3.412, 20.513], [9.52, 3.462, 18.822], [1.005, 1.926, 24.814], [8.647, 7.178, 22.804], [10.023, 2.025, 21.081], [0.592, 2.046, 16.932], [3.381, 7.192, 20.746], [3.446, 5.429, 24.763], [8.851, 10.751, 20.634], [0.676, 7.172, 23.001], [6.735, 7.226, 18.1], [4.598, 9.034, 21.088], [1.809, 6.285, 20.017], [3.107, 10.528, 20.654], [4.124, 5.171, 17.58], [0.678, 3.676, 23.0], [3.396, 10.674, 22.803], [7.246, 4.758, 17.55], [10.062, 5.423, 23.288], [9.857, 9.035, 21.195], [10.383, 4.459, 13.948], [6.048, 1.608, 19.534], [6.489, 4.835, 14.526], [8.697, 1.929, 24.762], [2.149, 10.674, 24.388], [5.642, 8.921, 19.093], [9.891, 10.974, 19.001], [2.029, 8.793, 20.728], [10.063, 1.926, 23.287], [6.254, 1.925, 24.816], [7.398, 7.176, 24.39], [5.717, 5.361, 18.906], [3.447, 8.925, 24.761], [10.693, 7.251, 20.587], [3.446, 1.927, 24.756], [7.551, 2.029, 20.718], [8.694, 5.426, 24.759], [4.812, 5.427, 23.287], [0.305, 0.172, 12.586], [8.698, 8.926, 24.763], [8.646, 10.677, 22.805], [0.708, 1.881, 19.092], [5.926, 3.676, 23.002], [3.397, 7.176, 22.804], [6.255, 8.928, 24.814], [5.051, 7.083, 19.682], [0.674, 10.674, 23.001], [2.105, 1.865, 20.667], [4.814, 1.925, 23.285], [7.4, 10.676, 24.392], [5.926, 7.178, 23.0], [2.035, 2.195, 14.49], [0.629, 3.059, 15.432], [9.459, 6.378, 16.687], [8.259, 3.437, 17.578], [7.039, 7.541, 15.424], [6.345, 6.52, 14.227], [10.388, 9.907, 15.19], [7.108, 10.125, 19.81], [9.965, 5.419, 21.188], [5.182, 9.252, 14.814], [2.476, 3.353, 18.578], [2.622, 9.641, 17.27], [7.263, 2.112, 17.847], [9.4, 10.667, 13.891], [1.786, 4.336, 16.22], [9.3, 7.252, 19.175], [2.377, 8.584, 15.359], [7.727, 3.295, 12.352], [4.646, 6.746, 14.465], [1.978, 5.047, 11.64], [7.177, 4.842, 20.196], [3.551, 8.311, 13.982], [8.436, 7.27, 17.72], [6.655, 9.373, 15.679], [4.6, 10.736, 19.182], [2.078, 10.794, 18.675], [9.038, 3.534, 16.022], [3.939, 2.922, 16.145]]}, "run_times": ["melt and quench of 2 cells with the learned potential PET-MAD, 64 runs (172 atoms): 1,992 to 7,139 s each on 4 vCPUs (AMD EPYC, Intel Xeon).", "r²SCAN relaxation, 128 runs (172 atoms): 123 to 1,000 s each on 16 vCPUs (AMD EPYC, Intel Xeon).", "HSE06 single point, 4 runs (172 atoms): 624 to 1,039 s each on 16 vCPUs (AMD EPYC, Intel Xeon)."]}